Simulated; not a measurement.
{"formula": "Sr2CoNbO6", "space_group": "Fm-3m", "property": "relaxed structure and formation energy", "method": {"name": "r²SCAN+U (U = 2.3 eV on Co)", "program": "dft", "known_error": "On oxides and halides with a U in our tests, it missed measured formation enthalpies by 0.03 eV per atom and volumes by 1% on average. Its competing phases and elements may have used any of our builds. Put on one zero, their energies agreed within 0.13 meV per atom in nine of ten, but about one magnetic run in fifty ended in another state."}, "notes": ["The hull is built from a list of measured and predicted phases of these elements, in the same method. Most of those were relaxed by a learned potential and then loosely by DFT, which in a few left the potential's cell as it was.", "The energies of the metals with a U, and of O₂, F₂ and Cl₂, each have a shift that is fitted to measured formation enthalpies.", "The formation energy is relative to fcc Sr (ferromagnetic in r²SCAN, unlike the real metal; the moments lower that metal by about 8 meV per Sr atom), Co's fitted energy, bcc Nb and O₂'s fitted energy.", "In a compound of low-spin Fe, Co or Ni without moments, the gap in r²SCAN+U can be too wide as well as too narrow."], "values": {"formation_energy_eV_per_atom": -2.802, "energy_above_hull_meV_per_atom": 0, "band_gap_eV": 2.46, "gap_is_direct": true, "least_direct_gap_eV": 2.46, "density_g_per_cm3": 5.99, "volume_Å3_per_atom": 11.73, "magnetic_order": "none", "dimensions_of_bonding": 3, "is_polar": false, "nearest_neighbours_Å": {"Co–O": 1.91, "Nb–O": 1.97, "Sr–O": 2.75}, "neighbours": {"Sr": "12 O at 2.75 Å [SrO₁₂ cuboctahedron]", "Co": "6 O at 1.91 Å [CoO₆ octahedron]", "Nb": "6 O at 1.97 Å [NbO₆ octahedron]", "O": "1 Co at 1.91 Å, 1 Nb at 1.97 Å (Co–O–Nb 180°) and 4 Sr at 2.75 Å"}, "shortest_distances_of_other_pairs_Å": {"Sr–Co": 3.36, "Sr–Nb": 3.36, "Sr–Sr": 3.89, "Co–Nb": 3.89}, "lowest_mixture_of_other_formulas": [{"formula": "Sr5Nb4O15", "space_group": "P-3c1", "share_of_atoms": 0.533, "formation_energy_eV_per_atom": -3.308, "structure_is_from": "the Materials Project"}, {"formula": "SrCo2O4", "space_group": "Pmmn", "share_of_atoms": 0.311, "formation_energy_eV_per_atom": -1.83, "structure_is_by_analogy": true}, {"formula": "Sr4CoNbO8", "space_group": "Cmmm", "share_of_atoms": 0.156, "formation_energy_eV_per_atom": -2.9, "structure_is_from": "the Materials Project"}], "energy_above_that_mixture_meV_per_atom": -18}, "structure": {"cell": {"a": 7.771}, "sites": [["Sr", "8c", 0.25, 0.25, 0.25], ["Co", "4a", 0, 0, 0], ["Nb", "4b", 0.5, 0.5, 0.5], ["O", "24e", 0.2462, 0, 0]], "relaxed_in": "r²SCAN+U (U = 2.3 eV on Co)", "before_relaxation": {"source": "a calculated one from the Materials Project", "space_group": "I4/mmm", "cell": {"a": 5.722, "c": 7.856}, "sites": [["Sr", "4d", 0, 0.5, 0.25], ["Co", "2a", 0, 0, 0], ["Nb", "2b", 0, 0, 0.5], ["O", "4e", 0, 0, 0.2431], ["O", "8h", 0.2531, 0.2531, 0]]}}, "notes_on_the_results": {"notes": ["DFT reaches this structure both by itself and after a learned potential has taken the relaxation's first steps. No distortion of lower symmetry was looked for, except any that an order of spins or orbitals brings, so the crystal may be unstable against one.", "The crystal's relaxation began in space group I4/mmm with 10 atoms in the primitive cell, and ended within 0.03 Å of the higher symmetry of space group Fm-3m.", "Through its 12 O, Sr shares faces with 6 Sr, 4 Co and 4 Nb, and corners with 12 Sr. Through its 6 O, Co shares faces with 8 Sr, and corners with 6 Nb. Through its 6 O, Nb shares faces with 8 Sr, and corners with 6 Co.", "No other structure of this formula was found to lie lower.", "This is the lowest state found from four collinear starts. With the two compared states relaxed and with the full k-points, this state lies 316 meV per Co below parallel spins. Of the final runs with clear moments, the lowest is antiferromagnetic, with moments of up to 3.0 μB, and lies 226 meV per Co above the ground state.", "Occupations of the d shells' natural orbitals, out of 1 for each spin, with U = 2.3 eV on Co: Co, 0.99 × 3, 0.32 × 2 in both spins.", "A run that starts from free atoms' orbitals, with high parallel spins, ends instead in another insulating state with moments of 3.0 μB. That lies 52 meV per atom above the lowest state that a search of the orbitals finds, with both on a starting guess that a learned potential had relaxed and DFT hadn't.", "The band gap is direct, at X. The conduction bands are as low at Γ, to within 0.01 eV."]}, "run_times": {"relaxation_and_ground_state": ["r²SCAN+U single point, 22 runs: from 3 s (10 atoms, 75 k-points, light settings) to 70 s (20 atoms, 192 k-points, spin-polarised) on 4 vCPUs, summing to 5.4 min.", "r²SCAN+U search for the lowest filling of the orbitals, 4 runs (10 atoms, 3×3×3 k-mesh, spin-polarised, light settings): 19 s to 2.5 min each on 4 vCPUs, summing to 4.9 min.", "r²SCAN+U relaxation, 14 runs: from 6 s (10 atoms, 7×7×7 k-mesh, 2 steps) to 84 s (20 atoms, 32 k-points, spin-polarised, 11 steps) on 4 vCPUs, summing to 4.9 min.", "r²SCAN+U relaxation (20 atoms, 168 k-points, spin-polarised, 2 steps): 5 s on one H100 GPU.", "r²SCAN+U single point, 2 runs (10 atoms, 75 k-points, spin-polarised): 8 s each on 4 vCPUs.", "r²SCAN+U single point with band energies, 2 runs (10 atoms, 7×7×7 k-mesh): 5 s (bands at 14 k-points) and 7 s (bands at 64 k-points) on 4 vCPUs (AMD EPYC 9R45).", "Together these used 63 vCPU-minutes and 5 s of an H100."]}}